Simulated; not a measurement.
{"formula": "Nb2V4Mo3", "space_group": "C2/m", "property": "relaxed structure and formation energy", "method": {"name": "r²SCAN", "program": "dft", "known_error": "On magnetic metals in our tests, it missed measured formation enthalpies by 0.08 eV per atom and volumes by 2% on average. Its competing phases and elements may have used any of our builds. Put on one zero, their energies agreed within 0.13 meV per atom in nine of ten, but about one magnetic run in fifty ended in another state."}, "notes": ["A learned potential took the relaxation's first steps, and DFT finished it. No distortion of lower symmetry was looked for, except any that an order of spins or orbitals brings, so the crystal may be unstable against one.", "The hull is built from a list of measured and predicted phases of these elements, in the same method. Most of those were relaxed by a learned potential and then loosely by DFT, which in a few left the potential's cell as it was.", "In our tests the cohesive energies of 22 transition metals missed by 0.4 eV per atom on average, and a compound carries its elements' errors in proportion.", "The states at the Fermi level are averaged over about 0.1 eV.", "A label such as V1 counts that element's sites, in the structure's order.", "The formation energy is relative to bcc Nb, bcc V and bcc Mo.", "Our list of phases has no other structure of this formula, so none was compared."], "caution": "Some of these results are doubtful; see the notes after them.", "structure": {"cell": {"a": 9.328, "b": 4.393, "c": 8.063, "beta": 124.51}, "sites": [["Nb", "4i", 0.4476, 0, 0.7793], ["V", "4i", 0.1136, 0, 0.4512], ["V", "4i", 0.2131, 0, 0.882], ["Mo", "2a", 0, 0, 0], ["Mo", "4i", 0.3326, 0, 0.334]], "relaxed_in": "r²SCAN", "before_relaxation": {"source": "a calculated one from the Alexandria database", "space_group": "C2/m", "cell": {"a": 9.303, "b": 4.43, "c": 8.091, "beta": 124.12}, "sites": [["Nb", "4i", 0.446, 0, 0.7782], ["V", "4i", 0.1121, 0, 0.4503], ["V", "4i", 0.2145, 0, 0.8835], ["Mo", "2a", 0, 0, 0], ["Mo", "4i", 0.3323, 0, 0.334]]}}, "values": {"formation_energy_eV_per_atom": -0.05, "energy_above_hull_meV_per_atom": 64, "cohesive_energy_eV_per_atom": 5.43, "band_gap_eV": 0.0, "states_at_fermi_level_per_eV_per_atom": 1.0, "unenhanced_sommerfeld_coefficient_mJ_per_K2_per_mol_of_atoms": 2.35, "density_g_per_cm3": 8.27, "volume_Å3_per_atom": 15.12, "magnetic_order": "ferromagnetic", "kind_of_order_is_decided_in_this_method": false, "net_moment_μB_per_formula_unit": 1.59, "dimensions_of_bonding": 3, "is_polar": false, "nearest_neighbours_Å": {"V–Mo": 2.65, "V–V": 2.65, "Nb–Mo": 2.68}, "neighbours": {"Nb": "6 Mo (3 at 2.68 to 2.69 and 3 at 3.11 to 3.13 Å), 7 V at 2.71 to 3.05 Å and 1 Nb at 3.11 Å", "V1": "5 V (2 at 2.65 to 2.69 and 3 at 3.04 to 3.11 Å), 6 Mo (3 at 2.66 to 2.69 and 3 at 3.13 to 3.16 Å) and 3 Nb (1 at 2.71 and 2 at 2.72 Å)", "V2": "6 Mo (3 at 2.65 to 2.68 and 3 at 3.15 to 3.16 Å), 4 V (1 at 2.69, 2 at 2.73 and 1 at 3.04 Å) and 4 Nb (1 at 2.74, 1 at 2.77 and 2 at 3.05 Å)", "Mo1": "8 V (2 at 2.65 and 6 at 3.16 Å), 4 Nb at 2.69 Å and 2 Mo at 2.72 Å", "Mo2": "8 V (5 at 2.66 to 2.69 and 3 at 3.13 to 3.15 Å), 4 Nb (1 at 2.68, 1 at 3.11 and 2 at 3.13 Å) and 2 Mo at 2.72 and 2.73 Å"}, "lowest_mixture_of_other_formulas": [{"formula": "Nb2V3Mo", "space_group": "R-3m", "share_of_atoms": 0.5, "formation_energy_eV_per_atom": -0.1, "structure_is_from": "Alexandria"}, {"formula": "VMo", "space_group": "Pm-3m", "share_of_atoms": 0.389, "formation_energy_eV_per_atom": -0.13, "structure_is_from": "OQMD"}, {"formula": "NbMo", "space_group": "Pm-3m", "share_of_atoms": 0.111, "formation_energy_eV_per_atom": -0.13, "structure_is_from": "OQMD"}], "energy_above_that_mixture_meV_per_atom": 64}, "notes_on_the_results": {"notes": ["The magnetic order is undecided, since the lowest states are too close to rank with confidence. DFT often gives a metal weak moments that the real one lacks, so this one's may not be real."]}, "run_times": {"relaxation_and_ground_state": ["The learned potential PET-OMat, first guess at the structure, which DFT may not use (9 atoms): 7 s on 4 vCPUs (AMD EPYC).", "r²SCAN single point, 6 runs (9 atoms): from 11 s (72 k-points, spin-polarised) to 42 s (240 k-points, spin-polarised, light settings) on 4 vCPUs, summing to 2.7 min.", "r²SCAN single point, 13 runs: from 8 s (9 atoms, 256 k-points, spin-polarised, light settings) to 60 s (18 atoms, 128 k-points, spin-polarised, light settings) on 16 vCPUs, summing to 7.6 min.", "r²SCAN relaxation, 4 runs: from 15 s (9 atoms, 324 k-points, 7 steps) to 2.3 min (18 atoms, 324 k-points, spin-polarised, 7 steps) on 16 vCPUs (AMD EPYC), summing to 3.4 min.", "r²SCAN single point, 2 runs (9 atoms, 240 k-points, spin-polarised, light settings): 4.2 to 6.1 min each on 4 vCPUs (AMD EPYC).", "r²SCAN single point, 11 runs (18 atoms, spin-polarised, light settings): from 50 s (120 k-points) to 1.8 min (128 k-points) on 16 vCPUs (AMD EPYC), summing to 14 min.", "r²SCAN single point with band energies (9 atoms, 648 k-points, bands at 414 k-points, spin-polarised): 41 s on 16 vCPUs (AMD EPYC).", "Together these used 7.7 vCPU-hours."]}}